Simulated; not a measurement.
{"formula": "SiO2", "space_group": "Cc", "property": "point defect", "of": {"defect": "As on Si's site", "site": ["Si", "4a", 0, 0.1262, 0]}, "method": {"name": "r²SCAN supercell at one k-point, searched from several starting structures in PBEsol, corrected for its size, and set against HSE06's band edges", "program": "VASP 6.6.1, with our DFT code for the band edges and the permittivity, and pydefect 0.10.1 for the correction"}, "notes": ["Only the nearest neighbours are listed, so longer bonds may be left out.", "The remaining notes are on the crystal's structure and ground state.", "The gap in r²SCAN is typically 20 to 30% too narrow, by our tests."], "caution": "Some of these results are doubtful; see the notes after them.", "values": {"stable_charges": null, "transition_levels": null, "formation_energy_with_fermi_level_at_valence_band_top_eV": null, "formation_energy_with_fermi_level_in_mid_gap_eV": null}, "structure": {"cell": {"a": 5.053, "b": 8.613, "c": 8.282, "beta": 91.94}, "sites": [["Si", "4a", 0, 0.1262, 0], ["Si", "4a", 0.0026, 0.2096, 0.6257], ["O", "4a", 0.2995, 0.1562, 0.0661], ["O", "4a", 0.301, 0.2705, 0.6041], ["O", "4a", 0.4402, 0.4433, 0.0183], ["O", "4a", 0.4624, 0.328, 0.313]], "relaxed_in": "r²SCAN", "starting_structure": "a calculated one from the Materials Project"}, "ground_state": {"method": "r²SCAN", "program": "our DFT code", "energy_above_hull_meV_per_atom": 8, "magnetic_order": "none"}, "notes_on_the_results": {"notes": ["Charges from +1 to −1 were calculated, in a supercell of 48 atoms whose images lie 9.6 Å apart. There, at one mean-value k-point, away from Γ, VASP relaxed 13 defect structures with PBEsol, and then, with r²SCAN, the best at each charge that the defect held. A relaxation stops, often at its first step in the second functional, once it is predicted to gain under 4 meV more in the first or 8 meV in the second, and that gain is counted. One that runs out of steps may have up to 50 meV left. The size correction (after Kumagai and Oba) uses a static permittivity of 3.7 to 3.9 by axis. Of two sites it is on the one that is lowest at a charge of +1, by 0.12 eV in PBEsol. Its other charges were started only there, and on another site its levels may differ.", "The band edges are HSE06's, by our DFT code, 7.5 eV apart. Aligned by the mean electrostatic potential, HSE06's valence-band top lies 0.88 eV below r²SCAN's, and its conduction-band bottom 0.27 eV above r²SCAN's, whose gap is 6.35 eV with the supercell's settings. Unless it is said below, a deep level stays put while those edges move, so its depth changes by that edge's shift.", "The defect's levels aren't settled, since at a charge of −1 the whole cell rearranged. Started from the same rearrangement, the perfect supercell gains nothing that matters in PBEsol, so the rearrangement is the defect's own, and reaches too far for this cell.", "The study goes on without counting those runs of the defect, so none of the numbers below is settled. As the Fermi level rises through the gap, the defect's charge goes from +1 to 0, then −1. (+1/0) lies 4.02 eV above the valence-band top and 3.48 eV below the conduction-band bottom. (0/−1) lies 4.79 eV above the valence-band top and 2.71 eV below the conduction-band bottom. A missing state could only deepen the donor level.", "At a charge of +1, it has 4 O at 1.68 Å, where Si had 4 O at 1.61 Å. At a charge of 0, with one unpaired electron and 88% of the atoms' spin on one As and two O, it has 4 O at 1.74 to 1.85 Å, where Si had 4 O at 1.61 Å, and lies 0.3 Å off the site. At a charge of −1, it has 3 O at 1.75 to 1.78 Å, where Si had 4 O at 1.61 Å (of which 1 O is now 3.41 Å away), and lies 1.5 Å off the site.", "Formation energy, not settled: 1.69 eV with the Fermi level in mid-gap (−2.06 eV at the valence-band top and −0.75 eV at the conduction-band bottom), under the conditions of growth that favour the defect most, with chemical potentials, counted from the elements at 0 K, of −1.51 eV for As and −6.84 eV for Si, in equilibrium with solid AsO₂ from the Materials Project. Where the energy is below zero, the defect would form until it had moved the Fermi level.", "At a charge of 0 the defect can capture a hole from the valence-band top, which frees 4.02 eV. Its luminescence isn't settled, since its levels aren't, so these numbers are only for information. The atoms then move, by 7.4 amu^½ Å in mass-weighted distance, and give 2.57 eV to phonons, so the emission peaks at 1.45 eV. Of that relaxation, 0.44 eV is the correction for the cell's size, mostly for the ions' polarisation beyond it. The motion and its forces are only those within the cell. By the forces that set off that motion, the phonons' mean energy is 63 meV, and so the Huang–Rhys factor is 41. That makes the band 0.95 eV wide at half its height in the cold, and 1.03 eV at 300 K. The two states' parabolas cross 0.21 eV up, which is the classical barrier to capture without light. Any error in HSE06's gap passes into these energies.", "At a charge of −1 at least one starting structure didn't settle, or rearranged the whole cell, and is left out.", "These further numbers aren't settled. Another state at a charge of −1 isn't counted, since the whole cell rearranged. If it is counted, then by r²SCAN's own states, at +1, 0 and −1, (0/−1) lies 3.19 eV below the conduction-band bottom.", "The remaining notes are on the crystal's structure and ground state.", "The crystal lies 8 meV per atom above another structure of this formula, a measured one (COD 9005017) in space group P3_221."], "on_the_method": {"known_error": "Twenty donors' levels were 0.15 eV from measured ones on average, but the seven deeper than 0.1 eV were 0.4 off and the worst 1.4; formation energies were 0.5 eV off for Schottky and Frenkel pairs, nearly all in halides, and a like calculation of neutral oxygen vacancies was 0.8 eV off."}}, "run_times": {"this_property": ["Our DFT code, r²SCAN single point (12 atoms, 48 k-points): 7 s on 4 vCPUs (AMD EPYC).", "Our DFT code, HSE06 single point with band energies (12 atoms, 30 k-points, bands at 1 k-point): 33 s on 16 vCPUs (AMD EPYC).", "Our DFT code, r²SCAN single point with band energies (12 atoms, 108 k-points, bands at 4 k-points): 13 s on 4 vCPUs (AMD EPYC).", "Our DFT code, r²SCAN DFPT Γ-point phonons, permittivity and Born charges with their ground state (12 atoms, 48 k-points, further k-points of its own for the field's response): 19 s on 16 vCPUs (AMD EPYC).", "pydefect, finite-size charge corrections, 15 runs: 2 to 3 s each on 4 vCPUs, summing to 32 s.", "Its runs, timed or not, include those on the perfect crystal, and any on an element, but not those behind its hull of competing phases."]}}